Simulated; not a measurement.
{"formula": "PbHfO3", "space_group": "Pbam", "property": "relaxed structure and ground state", "method": {"name": "SCAN", "program": "VASP 6.6.1", "in_general": "The crystal is relaxed with density functional theory in VASP, a plane-wave PAW code, using SCAN, a meta-GGA functional, with spin. DFT starts from a learned potential's guess (PET-MAD or PET-OMat) where that lies near the starting structure, and from the starting structure too where the guess goes far. A few collinear magnetic orders are tried wherever a moment survives, and the relaxation keeps the starting symmetry unless such an order lowers it. All this is at 0 K, for perfectly ordered crystals, without zero-point energy, spin–orbit coupling, a Hubbard U or long-range dispersion forces. VASP gives the energies, forces and stresses, and our own optimiser moves the atoms and the cell, with the stress corrected for the finite cutoff.", "caveats": ["Spin–orbit coupling, which is left out, may narrow this gap. In our tests on 186 insulators with lead, pooled over methods from PBE and r²SCAN to hybrids and G₀W₀, it took 0.3 eV off the gap in the median, and up to 1.4."]}, "values": {"volume_Å3_per_atom": 13.94, "density_g_per_cm3": 10.33, "formation_energy_eV_per_atom": -2.702, "band_gap_eV": 3.05, "least_direct_gap_eV": 3.05, "magnetic_order": "none"}, "structure": {"cell": {"a": 5.844, "b": 11.693, "c": 8.162}, "sites": [["Pb", "4g", 0.2111, 0.1296, 0], ["Pb", "4h", 0.203, 0.1249, 0.5], ["Hf", "8i", 0.2429, 0.3761, 0.25], ["O", "4e", 0, 0, 0.2925], ["O", "4f", 0, 0.5, 0.2678], ["O", "4g", 0.2048, 0.9026, 0], ["O", "4h", 0.2288, 0.8456, 0.5], ["O", "8i", 0.0267, 0.2405, 0.2212]], "relaxed_in": "SCAN", "starting_structure": "a measured one from the Crystallography Open Database", "before_relaxation": {"space_group": "Pbam", "cell": {"a": 5.84, "b": 11.706, "c": 8.175}, "sites": [["Pb", "4g", 0.2072, 0.1298, 0], ["Pb", "4h", 0.2114, 0.1232, 0.5], ["Hf", "8i", 0.2421, 0.3745, 0.2545], ["O", "4e", 0, 0, 0.2932], ["O", "4f", 0, 0.5, 0.265], ["O", "4g", 0.1996, 0.9017, 0], ["O", "4h", 0.2329, 0.8439, 0.5], ["O", "8i", 0.028, 0.241, 0.219]]}}, "measured": ["Measured at an unlisted temperature: a = 5.840 Å, b = 11.706 Å and c = 8.175 Å (Philosophical Magazine, Part A 79, 847, 1999; COD 1521291). The relaxed volume is 0.2% smaller. In the measured cell, the relaxed fractional coordinates put every atom within 0.06 Å of its measured place."], "notes_on_the_results": {"notes": ["Relaxed PbHfO₃: space group Pbam, 40 atoms in the primitive cell, 13.94 Å³ per atom, 10.33 g/cm³", "Neighbours: Pb1 has 6 O (4 at 2.46 to 2.65 and 2 at 3.00 Å) [4 more O at 3.08 to 3.15 Å]. Pb2 has 8 O at 2.53 to 2.96 Å [4 more O at 3.27 to 3.35 Å]. Hf has 6 O at 2.03 to 2.16 Å [HfO₆ octahedron, angles 83 to 97°]. O1, O3 and O4 have 2 Hf at 2.08 to 2.12 Å (156 to 161° apart) and 2 Pb at 2.46 to 2.65 Å. O2 has 2 Hf at 2.03 Å (172° apart) and 2 Pb at 2.96 Å. O5 has 2 Hf at 2.04 and 2.16 Å (162° apart) and 3 Pb (1 at 2.47, 1 at 2.84 and 1 at 3.00 Å). The shortest Pb–Hf distance is 3.38 Å and Pb–Pb 3.76 Å.", "Formation energy: −2.702 eV per atom, from fcc Pb (space group Fm-3m), hcp Hf (space group P6_3/mmc) and O₂ molecules.", "Magnetism: no moments survive from a start with parallel spins.", "Band gap (SCAN): 3.05 eV, direct, at Γ. Spin–orbit coupling, which is left out, may narrow this gap. In our tests on 186 insulators with lead, pooled over methods from PBE and r²SCAN to hybrids and G₀W₀, it took 0.3 eV off the gap in the median, and up to 1.4."]}, "run_times": {"this_calculation": ["The learned potential PET-MAD, first guess at the structure, which DFT may not use (40 atoms): 22 s on 4 vCPUs (AMD EPYC).", "VASP, SCAN single point (40 atoms, 12 k-points, spin-polarised, light settings): 30 min on 4 vCPUs (Intel Xeon).", "VASP, SCAN single point (40 atoms, 36 k-points): 8.1 min on 16 vCPUs (AMD EPYC).", "The learned potential PET-OMat, finite-difference Hessian to precondition DFT's relaxation (40 atoms): 14 s on 4 vCPUs (AMD EPYC).", "VASP, SCAN relaxation (40 atoms, 12 k-points, 5 steps): 37 min on 16 vCPUs (Intel Xeon).", "VASP, SCAN single point with band energies (40 atoms, 16 k-points, bands at 56 k-points): 30 min on 16 vCPUs (Intel Xeon).", "Together these used 22 vCPU-hours."]}}